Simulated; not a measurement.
{"formula": "CuInTiSe3", "space_group": "P2_1/m", "property": "electric field gradients and quadrupole couplings", "method": {"name": "r²SCAN", "program": "dft", "known_error": "In our tests on 74 crystals, 83 quadrupole couplings of various elements lay typically 10% from the measured ones, and within 25% four times in five, though small ones can be far off."}, "notes": ["The gradients are for atoms at rest. Vzz is the tensor's principal value of largest size. A coupling is the size of eQVzz/h, for the isotope's tabulated quadrupole moment Q (Stone, IAEA, INDC(NDS)-0833, 2021). A site's number counts its element's sites in the structure's order.", "Spin–orbit coupling is left out, which can move the gradients at and beside In. In our tests it moved some heavy elements' by next to nothing, and Bi's in Bi₂Se₃ by over half.", "The remaining notes are on the crystal's structure and ground state.", "r²SCAN puts Cu's and Ag's filled d levels too high, so such a compound's gap is typically 0.6 to 1.1 eV too narrow, and can close."], "caution": "Some of these results are doubtful; see the notes after them.", "values": {"sites": {"Cu": {"Vzz_1e21_V_per_m2": 1.76, "asymmetry": 0.15, "Vzz_axis": "at 12° to its shortest bond (to Se)", "isotope": "63Cu", "quadrupole_coupling_size_MHz": 9.37, "highest_NQR_line_MHz": 4.7}, "In": {"Vzz_1e21_V_per_m2": 3.94, "asymmetry": 0.24, "isotope": "115In", "quadrupole_coupling_size_MHz": 73.5, "highest_NQR_line_MHz": 12.2}, "Ti": {"Vzz_1e21_V_per_m2": -2.44, "asymmetry": 0.08, "isotope": "49Ti", "quadrupole_coupling_size_MHz": 14.6, "highest_NQR_line_MHz": 3.12}, "Se1": {"Vzz_1e21_V_per_m2": 6.29, "asymmetry": 0.1}, "Se2": {"Vzz_1e21_V_per_m2": -5.69, "asymmetry": 0.66}, "Se3": {"Vzz_1e21_V_per_m2": -7.43, "asymmetry": 0.87}}}, "structure": {"cell": {"a": 8.311, "b": 3.734, "c": 9.339, "beta": 111.21}, "sites": [["Cu", "2e", 0.0787, 0.25, 0.101], ["In", "2e", 0.2413, 0.25, 0.7532], ["Ti", "2e", 0.6966, 0.25, 0.668], ["Se", "2e", 0.1033, 0.25, 0.364], ["Se", "2e", 0.5367, 0.25, 0.3645], ["Se", "2e", 0.7611, 0.25, 0.9497]], "relaxed_in": "r²SCAN", "starting_structure": "a calculated one from the Alexandria database"}, "ground_state": {"method": "r²SCAN", "program": "dft", "energy_above_hull_meV_per_atom": 70, "magnetic_order": "none"}, "notes_on_the_results": {"notes": ["By Löwdin's projections, Cu's d orbitals hold 9.75 electrons, and dxy + dx²−y² − (dxz + dyz)/2 − dz² is +0.04, with z along the axis of Vzz. These counts move charge from anions to cations, so they compare only between sites with like neighbours, and to about 0.03 electron. A positive imbalance makes Vzz more positive, but uneven p orbitals, which aren't counted, often outweigh it.", "At In, Ti, Se1, Se2 and Se3, a coarser mesh of k-points may change the gradient by up to a quarter, or by 0.04 × 10²¹ V/m² where it is small.", "Where the asymmetry is near 1, Vzz's sign and axis say little."]}, "run_times": {"this_property": ["r²SCAN single point with electric field gradients, 2 runs (12 atoms): 22 s (330 k-points) and 32 s (700 k-points) on 16 vCPUs (AMD EPYC).", "r²SCAN single point (12 atoms, 330 k-points): 28 s on 16 vCPUs (AMD EPYC).", "Together these used 22 vCPU-minutes."]}}